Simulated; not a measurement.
{"material": "amorphous Hf₈₁Si₁₉ oxynitride with 32% N", "family": "amorphous high-κ oxides", "design": {"base": "Hf", "second": "Si", "second_percent": 19, "third": null, "third_percent": 0, "fourth": null, "fourth_percent": 0, "nitrogen": 32}, "nominal_atomic_percent": {"Hf": 29.73, "N": 20.25, "O": 43.04, "Si": 6.97}, "method": "One cell of this glass, which learned potentials quenched from the melt and DFT then relaxed. One cell's values scatter about the glass's. Springs kept the hot anions from pairing. So fast a quench leaves more disorder than a real glass has, and the composition may really crystallise or unmix. VASP then calculated the cells in r²SCAN+rVV10 at one k-point, without spin. A cell counts as relaxed if no force is over 0.15 eV/Å. A learned potential proposes how the ions follow a strain or a field, and directions in which it slides are pinned. That can leave one cell's modulus a fifth too high. The moduli are Voigt's averages, an upper bound. Neighbours are counted within 1.32 times the cation's usual distance to its three nearest anions, and their means are over the cations. The mean bond length averages each kind of bond's median. The formation energy is from the elements' crystals and molecules, whose runs had their own cutoff and k-meshes, with no correction. The electrons' responses are plain r²SCAN's. The spectrum is of independent electrons on a finer mesh, with the empty bands raised by HSE06's shift. Tauc's line is fitted where α is 30,000 to 200,000 per cm, and no gap is given where it ends well below the cells' lowest transitions. The index is at 633 nm, from ε∞ in a finite field, with that spectrum's dispersion.", "check_against_measurements": {"summary": "Against measurements on dense films and bulk glasses of oxides and oxynitrides, this method's mean error, and its root-mean-square error in a change, were: density 1% low and 5% (45 cases); Young's modulus 18% low and 21% (29 cases); index 1% high and 3% (34 cases); dielectric constant κ 3% low and 37% (76 cases); Tauc gap 13% low and 23% (31 cases, and 1 with no value). Over amorphous materials of all sorts, they were 1% high and 2% for 50 bond lengths, and 1% high and 13% for 53 coordination numbers. No formation energy or thermal conductivity was compared.", "properties": {"density": {"bar": "met", "least_change_taken_as_resolved": "12%"}, "Young's modulus": {"bar": "missed, with an error in a change of 21% (23% among films), against a bar of 11% and 64% for predicting no change", "least_change_taken_as_resolved": "26%"}, "refractive index": {"bar": "missed, with an error in a change of 4.1% among films, against a bar of 3.5% and 19% for predicting no change", "least_change_taken_as_resolved": "7%"}, "dielectric constant κ": {"bar": "missed, with an error in a change of 37% (45% among films), against a bar of 15% and 90% for predicting no change", "least_change_taken_as_resolved": "57%"}, "Tauc gap": {"bar": "missed, with an error in a change of 23%, against a bar of 9% and 39% for predicting no change", "least_change_taken_as_resolved": "26%"}, "mean bond length": {"bar": "missed, with an error in a change of 2.7% among films, against a bar of 2% and 22% for predicting no change", "least_change_taken_as_resolved": "4%"}, "mean coordination number": {"bar": "missed, with an error in a change of 13% (15% among films), against a bar of 10% and 69% for predicting no change", "least_change_taken_as_resolved": "17%"}}}, "atoms_in_the_cell": {"Hf": 29, "N": 20, "O": 42, "Si": 7}, "density_g_per_cm3": 8.799, "youngs_modulus_gpa": 146.107, "mean_coordination": 5.639, "mean_bond_length_angstrom": 2.068, "formation_energy_ev_per_atom": -2.889, "bulk_modulus_gpa": 126.188, "shear_modulus_gpa": 55.893, "failures": [], "structure_from_the_learned_potential": {"cubic_cell_side_angstrom": 10.631, "positions_angstrom": {"Hf": [[8.007, 3.969, 2.43], [0.61, 6.981, 7.179], [10.608, 3.098, 4.381], [4.892, 1.247, 5.559], [7.669, 6.692, 7.76], [7.625, 0.614, 7.331], [1.72, 3.235, 1.79], [6.508, 9.779, 1.807], [7.869, 1.213, 4.274], [6.516, 3.519, 7.407], [4.821, 1.842, 2.483], [9.796, 0.549, 1.723], [1.236, 8.126, 10.16], [3.044, 3.929, 6.01], [1.364, 10.504, 7.383], [6.065, 4.981, 0.166], [2.16, 0.526, 10.574], [9.587, 5.204, 10.134], [4.234, 7.647, 0.706], [7.056, 1.97, 10.339], [10.029, 1.517, 9.355], [4.91, 4.818, 3.3], [2.524, 5.134, 10.164], [9.72, 3.714, 7.164], [8.569, 6.14, 4.82], [8.964, 9.151, 9.994], [4.908, 9.761, 8.782], [6.523, 8.902, 5.056], [1.734, 6.285, 4.159]], "N": [[4.386, 7.876, 7.748], [3.458, 5.439, 4.642], [0.551, 10.503, 5.477], [6.013, 3.458, 1.866], [4.461, 8.527, 4.913], [0.346, 9.943, 10.608], [4.307, 2.616, 7.177], [1.003, 3.61, 6.171], [8.151, 2.455, 8.308], [8.647, 0.624, 10.595], [8.027, 8.584, 0.989], [4.227, 2.828, 4.259], [4.488, 6.051, 9.843], [7.296, 7.32, 5.884], [9.115, 2.219, 2.861], [5.627, 3.282, 9.441], [9.729, 0.062, 7.759], [8.238, 10.213, 5.488], [6.701, 2.007, 5.973], [5.865, 0.488, 3.754]], "O": [[8.042, 4.706, 6.516], [9.976, 7.293, 10.264], [5.214, 6.206, 1.734], [8.182, 10.472, 2.742], [2.385, 7.899, 3.211], [1.383, 6.307, 8.99], [1.4, 1.234, 8.794], [9.275, 2.293, 5.668], [3.282, 5.269, 7.555], [4.438, 9.127, 2.205], [5.878, 0.865, 0.955], [3.923, 0.923, 9.333], [6.786, 8.076, 3.125], [7.978, 5.887, 1.48], [5.824, 10.181, 6.737], [9.301, 4.536, 3.878], [7.758, 8.5, 8.535], [3.046, 9.29, 10.194], [3.264, 10.028, 6.861], [1.187, 4.461, 3.287], [6.828, 5.105, 3.893], [6.474, 0.436, 8.99], [1.198, 8.712, 8.187], [9.855, 8.268, 6.52], [9.209, 7.265, 3.292], [9.64, 5.818, 8.021], [2.192, 7.588, 5.989], [1.27, 1.786, 3.517], [3.053, 1.527, 1.481], [5.577, 8.882, 10.468], [5.861, 5.559, 7.539], [2.354, 6.941, 0.714], [0.476, 10.086, 2.774], [0.726, 4.63, 0.566], [7.553, 5.619, 9.564], [3.316, 4.328, 1.464], [2.868, 10.432, 3.948], [8.295, 3.627, 0.364], [2.88, 3.255, 9.587], [10.359, 3.56, 9.066], [0.56, 1.85, 0.64], [0.054, 6.131, 5.394]], "Si": [[3.547, 8.961, 3.578], [8.052, 7.42, 2.177], [9.723, 9.845, 6.169], [4.475, 6.228, 8.121], [3.595, 8.421, 6.354], [1.267, 0.171, 3.957], [4.153, 2.528, 8.889]]}}, "structure_relaxed_by_dft": {"cubic_cell_side_angstrom": 10.608, "positions_angstrom": {"Hf": [[8.015, 3.982, 2.399], [0.591, 6.988, 7.182], [10.565, 3.052, 4.355], [4.846, 1.192, 5.587], [7.621, 6.706, 7.764], [7.616, 0.599, 7.344], [1.707, 3.217, 1.789], [6.508, 9.721, 1.8], [7.832, 1.246, 4.292], [6.516, 3.507, 7.393], [4.805, 1.805, 2.497], [9.757, 0.508, 1.715], [1.265, 8.13, 10.136], [3.025, 3.89, 5.975], [1.36, 10.522, 7.36], [6.022, 4.937, 0.137], [2.163, 0.552, 10.539], [9.561, 5.243, 10.129], [4.235, 7.606, 0.691], [7.014, 1.966, 10.374], [10.006, 1.59, 9.336], [4.841, 4.79, 3.257], [2.484, 5.116, 10.136], [9.72, 3.772, 7.126], [8.483, 6.105, 4.791], [8.98, 9.168, 9.92], [4.93, 9.733, 8.779], [6.511, 8.89, 5.027], [1.673, 6.261, 4.162]], "N": [[4.353, 7.853, 7.741], [3.421, 5.426, 4.608], [0.552, 10.503, 5.441], [6.024, 3.405, 1.832], [4.45, 8.494, 4.906], [0.369, 9.941, 10.559], [4.251, 2.584, 7.162], [1.008, 3.521, 6.158], [8.158, 2.469, 8.288], [8.63, 0.645, 10.549], [8.119, 8.628, 1.009], [4.208, 2.81, 4.259], [4.449, 6.012, 9.814], [7.281, 7.322, 5.884], [9.111, 2.22, 2.836], [5.598, 3.261, 9.41], [9.732, 0.08, 7.738], [8.215, 10.205, 5.467], [6.655, 1.976, 5.992], [5.828, 0.442, 3.769]], "O": [[8.002, 4.725, 6.497], [9.958, 7.332, 10.187], [5.252, 6.176, 1.7], [8.136, 10.5, 2.754], [2.365, 7.853, 3.196], [1.353, 6.293, 8.982], [1.39, 1.268, 8.765], [9.21, 2.322, 5.657], [3.231, 5.235, 7.546], [4.471, 9.037, 2.22], [5.845, 0.817, 0.966], [3.907, 0.896, 9.301], [6.874, 8.028, 3.117], [8.163, 5.899, 1.473], [5.819, 10.134, 6.732], [9.274, 4.51, 3.891], [7.69, 8.556, 8.492], [3.069, 9.268, 10.202], [3.253, 10.022, 6.814], [1.16, 4.43, 3.297], [6.808, 5.091, 3.837], [6.434, 0.483, 8.983], [1.231, 8.716, 8.169], [9.847, 8.278, 6.513], [9.305, 7.264, 3.339], [9.577, 5.854, 8.023], [2.165, 7.567, 5.962], [1.253, 1.754, 3.463], [3.044, 1.525, 1.483], [5.608, 8.839, 10.456], [5.826, 5.544, 7.51], [2.357, 6.901, 0.711], [0.457, 10.005, 2.753], [0.706, 4.635, 0.587], [7.502, 5.646, 9.569], [3.325, 4.333, 1.51], [2.862, 10.387, 3.893], [8.271, 3.631, 0.337], [2.867, 3.203, 9.65], [10.348, 3.626, 9.033], [0.547, 1.854, 0.633], [0.024, 6.039, 5.465]], "Si": [[3.538, 8.905, 3.566], [8.19, 7.441, 2.176], [9.707, 9.847, 6.135], [4.436, 6.198, 8.095], [3.573, 8.399, 6.34], [1.257, 0.142, 3.915], [4.121, 2.508, 8.87]]}}, "run_times": ["melt and quench on the learned potential PET-MAD-S 1.6 (with VASP's single points, to correct its pressure), 5 runs (98 to 101 atoms): 6,953 to 9,552 s each on 4 vCPUs (AMD EPYC).", "r²SCAN+rVV10 relaxation in VASP, 6 runs (98 to 101 atoms): 409 to 880 s each on 16 vCPUs (AMD EPYC, Intel Xeon).", "r²SCAN response to a field in VASP, 4 runs (98 to 101 atoms): 1,758 to 2,720 s each on 16 vCPUs (AMD EPYC).", "r²SCAN+rVV10 force constants in VASP, 4 runs (98 to 101 atoms): 517 to 748 s each on 16 vCPUs (AMD EPYC).", "r²SCAN+rVV10 elastic constants in VASP, 6 runs (98 to 101 atoms): 952 to 1,562 s each on 16 vCPUs (AMD EPYC, Intel Xeon).", "HSE06 levels in VASP, 4 runs (98 to 101 atoms): 231 to 363 s each on 16 vCPUs (AMD EPYC).", "r²SCAN optical spectrum in VASP, 4 runs (98 to 101 atoms): 778 to 1,272 s each on 16 vCPUs (AMD EPYC).", "melt and quench on the learned potential PET-MAD-S 1.6 (98 atoms): 4,975 s on 4 vCPUs (Intel Xeon)."]}